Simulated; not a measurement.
{"formula": "ReB4", "space_group": "P6_3/mmc", "property": "the elastic constants, and the bulk, shear and Young's moduli", "method": {"name": "small strains, starting from the crystal as relaxed in rVV10", "program": "VASP 6.6.1", "run_in": "rVV10", "as_run": ["VASP strained the relaxed crystal, in rVV10."], "by_quantity": ["bulk modulus: rVV10, Hill's mean"], "in_general": "The cell is strained slightly along each independent direction, its atoms are relaxed, and the elastic constants are read from the stresses, in the ground state's own method and magnetic order. The moduli are Hill's means for a dense polycrystal at 0 K. They say how a perfect crystal gives at first, and nothing of when it yields or breaks. Our DFT code, VASP or ABINIT gives the forces and stresses, and our own scripts fit the constants to them. Outside our DFT code they also relax the atoms, and they correct VASP's stress for its cutoff."}, "notes": ["VASP strained the relaxed crystal, in rVV10."], "values": {"bulk_modulus_in_GPa": 303, "shear_modulus_in_GPa": 217, "Young's_modulus_in_GPa": 526}, "structure": {"cell": {"a": 2.946, "c": 10.875}, "sites": [["Re", "2c", "1/3", "2/3", 0.25], ["B", "4f", "1/3", "2/3", 0.0421], ["B", "4f", "1/3", "2/3", 0.6142]], "relaxed_in": "rVV10", "starting_structure": "a guess, made by putting its elements into the structure of WB4 from the Open Quantum Materials Database"}, "notes_on_the_results": {"notes": ["Elastic constants in GPa (atoms relaxed under strains of about 2%, x along a and y in the plane of a and b): C₁₁ = 563, C₁₂ = 117, C₁₃ = 116, C₃₃ = 986, C₄₄ = 164.", "A polycrystal, by Hill's mean: bulk modulus 303 GPa, shear modulus 217 GPa, Young's modulus 526 GPa, Poisson's ratio 0.21."]}, "run_times": {"this_calculation": ["The learned potential PET-OMat, finite-difference Hessian to precondition DFT's relaxation, 4 runs (10 atoms): 12 to 14 s each on 4 vCPUs (AMD EPYC), summing to 51 s.", "VASP, rVV10 relaxation in a fixed cell for the elastic constants, 4 runs (10 atoms, 2,400 k-points): from 2.9 min (2 steps) to 17 min (4 steps) on 16 vCPUs (AMD EPYC), summing to 37 min.", "Together these used 9.8 vCPU-hours."]}}